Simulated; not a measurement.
{"series": "Se on O's site in In2O3, at each charge, as a scatterer of heat", "what_changes": "the charge", "about": "These values are gathered from the members' own records, and the series may have further members that aren't given here. A pair of members is compared in the methods that have both. The methods disagree on it if two put it in opposite orders, each by more than any stated margin, and it's otherwise too close to tell if one is within that margin. Signs are counted likewise. A percentage is null where the mean size is within the margin. Agreement between methods doesn't show that they're right.", "quantities": [{"quantity": "the thermal resistivity that 1e20 defects per cm³ add at 300 K, in m K/kW", "methods_and_checks": ["Each value is from VASP's force constants in that method, our T-matrix for one defect, and phono3py's Boltzmann equation, with our own sum over the three lowest branches. HSE06 and PBEsol take part of their force constants from r²SCAN, so the three aren't independent. Scattering by free carriers is left out, and for dopants that give them the measured added resistivity is typically four times r²SCAN's. For other impurities r²SCAN's is typically off by a factor of 1.6, either way. Both missed our pass mark of 1.5. Defects nearly always lower the conductivity, so the tally of signs says little here."], "members": [{"member": "a charge of +4", "note": "In r²SCAN the guest has moved 1.8 Å off the site of the O that it replaces, so it isn't a plain substitution, and is more like an interstitial beside a vacancy.", "r²SCAN": 73.8, "HSE06": 77.4, "PBEsol": 80.5}, {"member": "a charge of 0", "r²SCAN": 20.7, "HSE06": 20.5, "PBEsol": 22.6}], "agreement": {"all methods": {"on_each_member's_sign": {"agree": 2, "disagree": 0}, "on_each_pair's_order": {"agree": 1, "disagree": 0}}, "HSE06 against r²SCAN": {"on_each_member's_sign": {"agree": 2, "disagree": 0}, "on_each_pair's_order": {"agree": 1, "disagree": 0}, "mean_difference": 1.7, "mean_absolute_difference_as_percent_of_the_mean_size": 4.0, "mean_absolute_difference_in_changes_between_members_as_percent_of_their_mean_size": 7.2}, "PBEsol against r²SCAN": {"on_each_member's_sign": {"agree": 2, "disagree": 0}, "on_each_pair's_order": {"agree": 1, "disagree": 0}, "mean_difference": 4.3, "mean_absolute_difference_as_percent_of_the_mean_size": 9.1, "mean_absolute_difference_in_changes_between_members_as_percent_of_their_mean_size": 9.0}}}, {"quantity": "the fall in the conductivity, as a mean over directions, at 300 K with 1e20 defects per cm³, in per cent", "methods_and_checks": ["Each value is from VASP's force constants in that method, our T-matrix for one defect, and phono3py's Boltzmann equation, with our own sum over the three lowest branches. HSE06 and PBEsol take part of their force constants from r²SCAN, so the three aren't independent. Scattering by free carriers is left out, and for dopants that give them the measured added resistivity is typically four times r²SCAN's. For other impurities r²SCAN's is typically off by a factor of 1.6, either way. Both missed our pass mark of 1.5. Defects nearly always lower the conductivity, so the tally of signs says little here."], "members": [{"member": "a charge of +4", "note": "In r²SCAN the guest has moved 1.8 Å off the site of the O that it replaces, so it isn't a plain substitution, and is more like an interstitial beside a vacancy.", "r²SCAN": 48.7, "HSE06": 48.7, "PBEsol": 49.6}, {"member": "a charge of 0", "r²SCAN": 21.0, "HSE06": 20.1, "PBEsol": 21.6}], "agreement": {"margin": 1.0, "all methods": {"on_each_member's_sign": {"agree": 2, "disagree": 0}, "on_each_pair's_order": {"agree": 1, "disagree": 0}}, "HSE06 against r²SCAN": {"on_each_member's_sign": {"agree": 2, "disagree": 0}, "on_each_pair's_order": {"agree": 1, "disagree": 0}, "mean_difference": -0.45, "mean_absolute_difference_as_percent_of_the_mean_size": 1.3, "mean_absolute_difference_in_changes_between_members_as_percent_of_their_mean_size": 3.2}, "PBEsol against r²SCAN": {"on_each_member's_sign": {"agree": 2, "disagree": 0}, "on_each_pair's_order": {"agree": 1, "disagree": 0}, "mean_difference": 0.75, "mean_absolute_difference_as_percent_of_the_mean_size": 2.2, "mean_absolute_difference_in_changes_between_members_as_percent_of_their_mean_size": 1.1}}}, {"quantity": "the guest's mean stiffness against being moved alone, as a change in per cent from that of the atom that it replaces", "methods_and_checks": ["Each value is from VASP's force constants in that method, our T-matrix for one defect, and phono3py's Boltzmann equation, with our own sum over the three lowest branches. HSE06 and PBEsol take part of their force constants from r²SCAN, so the three aren't independent. Scattering by free carriers is left out, and for dopants that give them the measured added resistivity is typically four times r²SCAN's. For other impurities r²SCAN's is typically off by a factor of 1.6, either way. Both missed our pass mark of 1.5."], "members": [{"member": "a charge of +4", "note": "In r²SCAN the guest has moved 1.8 Å off the site of the O that it replaces, so it isn't a plain substitution, and is more like an interstitial beside a vacancy.", "r²SCAN": 73.0, "HSE06": 86.0, "PBEsol": 69.0}, {"member": "a charge of 0", "r²SCAN": 27.0, "HSE06": 27.0, "PBEsol": 25.0}], "agreement": {"margin": 2.0, "all methods": {"on_each_member's_sign": {"agree": 2, "disagree": 0}, "on_each_pair's_order": {"agree": 1, "disagree": 0}}, "HSE06 against r²SCAN": {"on_each_member's_sign": {"agree": 2, "disagree": 0}, "on_each_pair's_order": {"agree": 1, "disagree": 0}, "mean_difference": 6.5, "mean_absolute_difference_as_percent_of_the_mean_size": 13.0, "mean_absolute_difference_in_changes_between_members_as_percent_of_their_mean_size": 28.3}, "PBEsol against r²SCAN": {"on_each_member's_sign": {"agree": 2, "disagree": 0}, "on_each_pair's_order": {"agree": 1, "disagree": 0}, "mean_difference": -3.0, "mean_absolute_difference_as_percent_of_the_mean_size": 6.0, "mean_absolute_difference_in_changes_between_members_as_percent_of_their_mean_size": 4.3}}}]}